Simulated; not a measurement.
{"subject": "A step of wet etching: the Si–O bond of Si(CH₂CH₂CF₃)(OH)₂–OSiH₃, attacked in water by HF with H₃O⁺, with 3 further water molecules", "context": "The cluster is a free molecule that stands for one site of a low-k film or a silane's monolayer, with no lattice to hold it. The etchant is met in acidified HF. Clusters and etchants are crossed systematically, so this needn't be a workable etch, and one step's rate isn't a film's etch rate.", "cluster_smiles": "O[Si:1](O)(CCC(F)(F)F)[O:2][SiH3]", "etchant_smiles": "[FH:3].[OH3+]", "numbered_atoms": "1 is the centre, 2 leaves it, and 3 or an atom like it attacks. Protons on N, O, S and halogens are free to move, so the names are of the starting forms.", "total_charge": 1, "method": {"search": "A learned potential (OrbMol-v2), with a correction for the solvent that we fitted to DFT, searched at random for the complexes, intermediates and saddles, with protons passing directly or by way of the other molecules. It kept only paths on which the named etchant breaks the named bond, though a water may bind the centre too, and which leave the cluster's other bonds whole. So an attack by another of the molecules, on another bond or on a capping group may be faster. Most of that search ran on a quicker network that we taught to copy the potential, which then refined the lowest. All structures are closed shells, so no path by way of radicals, or of the solid's own electrons and holes, was searched.", "structures_and_vibrations": "B3LYP-D4 in PySCF, in a C-PCM continuum of water with SMD's radii (but at least 2 Å for metals), then converged the lowest candidates, followed each saddle downhill to both its ends by relaxations in short steps, and gave the vibrations, by differences of its forces. Its basis is def2-SVP on H to F, and def2-TZVP on heavier atoms without the main groups' f functions, with diffuse functions on N, chalcogens and halogens. Every structure, vibration and energy here is from DFT or beyond. ", "energies": "Final energies are single points by PySCF, in the def2-TZVPD basis with density fitting, in SMD's continuum of water at 25 °C, with SMD18's radii for Br and I and at least 2 Å for each metal. Elements past Kr have def2's scalar-relativistic core potentials, and there is no other relativity, no spin–orbit coupling and no counterpoise correction. The second continuum is C-PCM, with 1.2 times the van der Waals radii (1.32 Å for H, and at least 2.4 Å for metals) and no surface tensions. The values in a vacuum are on the same structures. There most ions with two or more negative charges don't bind their last electrons, which only the basis holds in. CCSD(T) is a composite estimate of its basis limit in a vacuum, with ωB97M-V's solvation energy added: Hartree–Fock in quadruple zeta, MP2's correlation extrapolated from triple and quadruple zeta (both by PySCF), and Psi4's DLPNO-CCSD(T) less its local MP2 in triple zeta, with its normal cut-offs, but for a tight one on pairs and looser ones on triples. The bases are jun-cc-pV(n+d)Z for H, B to F and Al to Cl, cc-pwCVnZ for the d block, and aug-cc-pwCVnZ less its highest diffuse shell for the heavier p block, with core potentials from Cu on. The d block's outer cores and the heavier p block's d shells are correlated, and other cores are frozen. On 14 small reactions of ours, the local approximation was 0.014 eV (0.6% of their mean size) from canonical CCSD(T) on average, and at most 0.04 eV (3%), and bound every complex a little too weakly.", "charges_and_bond_orders": "Charges, Wiberg's bond orders (both in intrinsic atomic orbitals) and frontier levels are ωB97M-V's in SMD. Atoms are numbered by their lines in that point's own structure, and angles are in degrees.", "free_energies": "A free energy adds to each method's energy the zero-point and thermal terms of a rigid rotor and harmonic oscillator, with Grimme's free-rotor entropy for soft modes, at 1 mol/L. Each state is the lowest arrangement that was found for it, with no symmetry number or entropy of conformers, so values are for one bond. Changes of conformer and of hydrogen bonds, the moves of protons away from an intermediate's centre or within the reactants' and products' complexes, and a metal's uptake of water are all taken to be fast.", "barriers_and_rates": "The barrier is the largest rise in free energy along the path, from the separate reactants, their complex, or any intermediate that is reached before that rise's top. B3LYP-D4, with estimated thermal terms, judges which minima off the path are so reached. But where such a minimum seemed deep enough to raise the barrier, and its way in lay within about 30 kJ/mol of that top, ωB97M-V at 25 °C settles it for all methods. Every method's barrier is along the path that is lowest by ωB97M-V, which needn't be its own lowest. Rates are Eyring's, with no tunnelling or recrossing. The continuum is that of pure water at 25 °C at every temperature, which is a rough stand-in for a hot or concentrated bath, and its own entropy is counted in the energy. Bringing molecules together costs a gas's entropy here, so a barrier from the separate reactants probably grows too fast with temperature, by roughly 15 kJ/mol in 100 K, and these rates give no reliable activation energy."}, "known_errors": "These calculations missed their check against measurements, in every method. On 31 measured rates of molecules in water, ωB97M-V's barriers are 13 kJ/mol (17%) off on average, which is over a hundredfold in rate. It orders 49 of 53 clearly different pairs of molecules' rates rightly, but its differences are about as far off as the measured ones are large. Against 19 etch rates of Si, Ge and their compounds, each taken as one site's barrier, it's 27 kJ/mol (30%) off, and orders only 16 of 21 clear pairs rightly, so it doesn't predict selectivities. Its 22 activation energies are 30 kJ/mol (51%) too low on average. No molecule tested an oxidation, fluoride's attack on Si, or any bond of Si or Ge but Si–O, and nothing tested HfO₂, ZrO₂, a low-k film or any III–V compound but AlN. For Si–O bonds, ωB97M-V's barriers are 13 kJ/mol (19%) too high on average for four methylsiloxanes with H₃O⁺ and OH⁻, but 30 (30%) too low against six etch rates of silica. In our own tests, three new searches in place of the one, with an earlier and less thorough way of following them up, moved 102 barriers by 4 kJ/mol (6%) on average, 13 of them by over 10, and by at most 26. Converging and vibrating the structures again in a triple-zeta basis on every atom moved 21 smaller cases' barriers by 1.2 kJ/mol (1.4%) on average, and by at most 4. The forces leave out the grid's response. Adding it, on a finer grid, moved 34 structures' free energies by 0.3 kJ/mol on average (0.4% of a typical barrier), and by at most 3.", "separate_reactants": {"about": "The zero of every level is the cluster alone at 1 mol/L, and the etchant together with its waters at 1 mol/L, each in the continuum. That leaves out the coming together of HF and H₃O⁺ from a dilute bath, whose free energy is +21 kJ/mol by ωB97M-V at 1 mol/L, from three waters round each.", "cluster": {"centre": "Si2", "centre's_charge": 1.87, "centre's_neighbours": [{"atoms": "Si2–O10", "group": "O(Si), which leaves", "length_ang": 1.628, "bond_order": 0.73, "charge": -1.02, "hydrogen_bonds_accepted": 0}, {"atoms": "Si2–O1", "group": "OH", "length_ang": 1.647, "bond_order": 0.75, "charge": -0.91, "hydrogen_bonds_accepted": 0, "angle_from_the_leaving_atom": 105}, {"atoms": "Si2–O3", "group": "OH", "length_ang": 1.644, "bond_order": 0.76, "charge": -0.91, "hydrogen_bonds_accepted": 0, "angle_from_the_leaving_atom": 109}, {"atoms": "Si2–C4", "group": "CH₂(C)", "length_ang": 1.853, "bond_order": 0.76, "charge": -0.75, "angle_from_the_leaving_atom": 112}], "highest_filled_eV": -10.877, "lowest_empty_eV": 0.72, "imaginary_modes_counted_as_real_per_cm": ["7i"]}, "etchant_with_its_waters": {"molecules": "HF + H₃O⁺ + 3 H₂O", "highest_filled_eV": -12.274, "imaginary_modes_counted_as_real_per_cm": ["30i"]}}, "mechanism": "associative: the centre takes a new group, and the bond breaks afterwards", "lowest_path_found": [{"point": "the reactants' complex", "molecules": "Si₂C₃H₉O₃F₃ + HF + H₃O⁺ + 3 H₂O", "free_energy_at_25_C_kJ_per_mol": {"ωB97M-V": 24.6, "PBE0-D3(BJ)": 21.1, "r²SCAN-D4": 21.8, "LC-ωPBE-D3(BJ)": 25.9, "ωB97M-V in C-PCM": 22.2}, "energy_without_thermal_terms_by_ωB97M-V_kJ_per_mol": -44.4, "centre": "Si2", "centre's_charge": 1.84, "centre's_neighbours": [{"atoms": "Si2–O10", "group": "O(Si), which leaves", "length_ang": 1.621, "bond_order": 0.75, "charge": -1.01, "hydrogen_bonds_accepted": 0}, {"atoms": "Si2–O1", "group": "OH", "length_ang": 1.662, "bond_order": 0.7, "charge": -0.85, "hydrogen_bonds_accepted": 1, "angle_from_the_leaving_atom": 109}, {"atoms": "Si2–O3", "group": "OH", "length_ang": 1.639, "bond_order": 0.74, "charge": -0.88, "hydrogen_bonds_accepted": 1, "angle_from_the_leaving_atom": 107}, {"atoms": "Si2–C4", "group": "CH₂(C)", "length_ang": 1.856, "bond_order": 0.78, "charge": -0.75, "angle_from_the_leaving_atom": 112}]}, {"point": "saddle 1", "what": "Between the two ends of its descents, Si2–F12 forms, H26 moves from F12 to O13, H27 moves from O14 to O1 and H29 moves from O13 to O15.", "unstable_mode_per_cm": "175i", "that_mode_mostly_changes": ["Si2–F12", "F12–H26"], "free_energy_at_25_C_kJ_per_mol": {"ωB97M-V": 70.4, "PBE0-D3(BJ)": 75.3, "r²SCAN-D4": 67.7, "LC-ωPBE-D3(BJ)": 76.1, "ωB97M-V in C-PCM": 79.1}, "energy_without_thermal_terms_by_ωB97M-V_kJ_per_mol": -11.2, "centre": "Si2", "centre's_charge": 1.81, "centre's_neighbours": [{"atoms": "Si2–O10", "group": "O(Si), which leaves", "length_ang": 1.636, "bond_order": 0.74, "charge": -1.0, "hydrogen_bonds_accepted": 0}, {"atoms": "Si2–O1", "group": "OH", "length_ang": 1.732, "bond_order": 0.59, "charge": -0.83, "hydrogen_bonds_accepted": 1, "angle_from_the_leaving_atom": 99}, {"atoms": "Si2–O3", "group": "OH", "length_ang": 1.671, "bond_order": 0.71, "charge": -0.87, "hydrogen_bonds_accepted": 1, "angle_from_the_leaving_atom": 117}, {"atoms": "Si2–C4", "group": "CH₂(C)", "length_ang": 1.868, "bond_order": 0.76, "charge": -0.72, "angle_from_the_leaving_atom": 119}, {"atoms": "Si2–F12", "group": "F", "length_ang": 2.166, "bond_order": 0.21, "charge": -0.61, "hydrogen_bonds_accepted": 1, "angle_from_the_leaving_atom": 83}], "other_changing_bonds": [{"atoms": "O1–H27", "length_ang": 1.421, "bond_order": 0.25}, {"atoms": "F12–H26", "length_ang": 1.297, "bond_order": 0.28}, {"atoms": "O13–H26", "length_ang": 1.088, "bond_order": 0.55}, {"atoms": "O13–H29", "length_ang": 1.036, "bond_order": 0.63}, {"atoms": "O14–H27", "length_ang": 1.072, "bond_order": 0.58}, {"atoms": "O15–H29", "length_ang": 1.518, "bond_order": 0.2}]}, {"point": "intermediate 1", "what": "an adduct", "molecules": "Si₂C₃H₁₀O₃F₄ + H₃O⁺ + 3 H₂O", "free_energy_at_25_C_kJ_per_mol": {"ωB97M-V": 29.5, "PBE0-D3(BJ)": 37.8, "r²SCAN-D4": 34.4, "LC-ωPBE-D3(BJ)": 37.5, "ωB97M-V in C-PCM": 34.1}, "energy_without_thermal_terms_by_ωB97M-V_kJ_per_mol": -57.0, "centre": "Si2", "centre's_charge": 1.83, "centre's_neighbours": [{"atoms": "Si2–O10", "group": "O(Si), which leaves", "length_ang": 1.65, "bond_order": 0.72, "charge": -1.01, "hydrogen_bonds_accepted": 0}, {"atoms": "Si2–O1", "group": "OH₂", "length_ang": 1.968, "bond_order": 0.35, "charge": -0.71, "hydrogen_bonds_accepted": 0, "angle_from_the_leaving_atom": 85}, {"atoms": "Si2–O3", "group": "OH", "length_ang": 1.69, "bond_order": 0.67, "charge": -0.84, "hydrogen_bonds_accepted": 1, "angle_from_the_leaving_atom": 118}, {"atoms": "Si2–C4", "group": "CH₂(C)", "length_ang": 1.872, "bond_order": 0.75, "charge": -0.73, "angle_from_the_leaving_atom": 122}, {"atoms": "Si2–F12", "group": "F", "length_ang": 1.709, "bond_order": 0.51, "charge": -0.64, "hydrogen_bonds_accepted": 0, "angle_from_the_leaving_atom": 94}]}, {"point": "saddle 2", "what": "Between the two ends of its descents, H27 moves from O13 to O10.", "unstable_mode_per_cm": "429i", "that_mode_mostly_changes": ["O10–H27", "O13–H27"], "free_energy_at_25_C_kJ_per_mol": {"ωB97M-V": 53.2, "PBE0-D3(BJ)": 59.9, "r²SCAN-D4": 53.5, "LC-ωPBE-D3(BJ)": 56.7, "ωB97M-V in C-PCM": 60.1}, "energy_without_thermal_terms_by_ωB97M-V_kJ_per_mol": -22.2, "centre": "Si2", "centre's_charge": 1.84, "centre's_neighbours": [{"atoms": "Si2–O10", "group": "O(Si), which leaves", "length_ang": 1.836, "bond_order": 0.45, "charge": -0.93, "hydrogen_bonds_accepted": 1}, {"atoms": "Si2–O1", "group": "OH₂", "length_ang": 1.746, "bond_order": 0.55, "charge": -0.72, "hydrogen_bonds_accepted": 0, "angle_from_the_leaving_atom": 86}, {"atoms": "Si2–O3", "group": "OH", "length_ang": 1.664, "bond_order": 0.75, "charge": -0.88, "hydrogen_bonds_accepted": 0, "angle_from_the_leaving_atom": 87}, {"atoms": "Si2–C4", "group": "CH₂(C)", "length_ang": 1.874, "bond_order": 0.75, "charge": -0.73, "angle_from_the_leaving_atom": 94}, {"atoms": "Si2–F12", "group": "F", "length_ang": 1.711, "bond_order": 0.5, "charge": -0.65, "hydrogen_bonds_accepted": 0, "angle_from_the_leaving_atom": 171}], "other_changing_bonds": [{"atoms": "O10–H27", "length_ang": 1.251, "bond_order": 0.37}, {"atoms": "O13–H27", "length_ang": 1.168, "bond_order": 0.46}]}, {"point": "intermediate 2", "what": "an adduct", "molecules": "Si₂C₃H₁₁O₃F₄⁺ + 4 H₂O", "free_energy_at_25_C_kJ_per_mol": {"ωB97M-V": 45.0, "PBE0-D3(BJ)": 54.1, "r²SCAN-D4": 49.3, "LC-ωPBE-D3(BJ)": 50.4, "ωB97M-V in C-PCM": 44.6}, "energy_without_thermal_terms_by_ωB97M-V_kJ_per_mol": -28.8, "centre": "Si2", "centre's_charge": 1.85, "centre's_neighbours": [{"atoms": "Si2–O10", "group": "OH(Si), which leaves", "length_ang": 1.925, "bond_order": 0.37, "charge": -0.86, "hydrogen_bonds_accepted": 0}, {"atoms": "Si2–O1", "group": "OH₂", "length_ang": 1.727, "bond_order": 0.57, "charge": -0.73, "hydrogen_bonds_accepted": 0, "angle_from_the_leaving_atom": 84}, {"atoms": "Si2–O3", "group": "OH", "length_ang": 1.656, "bond_order": 0.76, "charge": -0.88, "hydrogen_bonds_accepted": 0, "angle_from_the_leaving_atom": 84}, {"atoms": "Si2–C4", "group": "CH₂(C)", "length_ang": 1.869, "bond_order": 0.76, "charge": -0.73, "angle_from_the_leaving_atom": 92}, {"atoms": "Si2–F12", "group": "F", "length_ang": 1.689, "bond_order": 0.53, "charge": -0.64, "hydrogen_bonds_accepted": 0, "angle_from_the_leaving_atom": 171}]}, {"point": "saddle 3", "what": "Between the two ends of its descents, H17 moves from O1 to O16.", "unstable_mode_per_cm": "335i", "that_mode_mostly_changes": ["O1–H17", "O16–H17"], "free_energy_at_25_C_kJ_per_mol": {"ωB97M-V": 44.8, "PBE0-D3(BJ)": 52.4, "r²SCAN-D4": 48.0, "LC-ωPBE-D3(BJ)": 49.3, "ωB97M-V in C-PCM": 42.8}, "energy_without_thermal_terms_by_ωB97M-V_kJ_per_mol": -24.0, "note": "By ωB97M-V, with the thermal terms, it lies under a neighbouring minimum, and so is no barrier from that side.", "centre": "Si2", "centre's_charge": 1.85, "centre's_neighbours": [{"atoms": "Si2–O10", "group": "OH(Si), which leaves", "length_ang": 1.975, "bond_order": 0.34, "charge": -0.85, "hydrogen_bonds_accepted": 0}, {"atoms": "Si2–O1", "group": "OH", "length_ang": 1.694, "bond_order": 0.64, "charge": -0.79, "hydrogen_bonds_accepted": 1, "angle_from_the_leaving_atom": 84}, {"atoms": "Si2–O3", "group": "OH", "length_ang": 1.662, "bond_order": 0.73, "charge": -0.89, "hydrogen_bonds_accepted": 0, "angle_from_the_leaving_atom": 82}, {"atoms": "Si2–C4", "group": "CH₂(C)", "length_ang": 1.871, "bond_order": 0.75, "charge": -0.73, "angle_from_the_leaving_atom": 89}, {"atoms": "Si2–F12", "group": "F", "length_ang": 1.69, "bond_order": 0.53, "charge": -0.64, "hydrogen_bonds_accepted": 0, "angle_from_the_leaving_atom": 173}], "other_changing_bonds": [{"atoms": "O1–H17", "length_ang": 1.236, "bond_order": 0.38}, {"atoms": "O16–H17", "length_ang": 1.173, "bond_order": 0.45}]}, {"point": "intermediate 3", "what": "an adduct", "molecules": "Si₂C₃H₁₀O₃F₄ + H₃O⁺ + 3 H₂O", "free_energy_at_25_C_kJ_per_mol": {"ωB97M-V": 40.7, "PBE0-D3(BJ)": 50.8, "r²SCAN-D4": 46.3, "LC-ωPBE-D3(BJ)": 50.5, "ωB97M-V in C-PCM": 46.3}, "energy_without_thermal_terms_by_ωB97M-V_kJ_per_mol": -41.0, "centre": "Si2", "centre's_charge": 1.84, "centre's_neighbours": [{"atoms": "Si2–O10", "group": "OH(Si), which leaves", "length_ang": 2.084, "bond_order": 0.28, "charge": -0.85, "hydrogen_bonds_accepted": 0}, {"atoms": "Si2–O1", "group": "OH", "length_ang": 1.679, "bond_order": 0.69, "charge": -0.85, "hydrogen_bonds_accepted": 1, "angle_from_the_leaving_atom": 85}, {"atoms": "Si2–O3", "group": "OH", "length_ang": 1.653, "bond_order": 0.75, "charge": -0.89, "hydrogen_bonds_accepted": 0, "angle_from_the_leaving_atom": 81}, {"atoms": "Si2–C4", "group": "CH₂(C)", "length_ang": 1.871, "bond_order": 0.76, "charge": -0.73, "angle_from_the_leaving_atom": 86}, {"atoms": "Si2–F12", "group": "F", "length_ang": 1.687, "bond_order": 0.53, "charge": -0.61, "hydrogen_bonds_accepted": 1, "angle_from_the_leaving_atom": 175}]}, {"point": "saddle 4", "what": "Between the two ends of its descents, Si2–O10 breaks.", "unstable_mode_per_cm": "72i", "that_mode_mostly_changes": ["Si2–O10"], "free_energy_at_25_C_kJ_per_mol": {"ωB97M-V": 43.8, "PBE0-D3(BJ)": 53.9, "r²SCAN-D4": 49.9, "LC-ωPBE-D3(BJ)": 54.4, "ωB97M-V in C-PCM": 49.2}, "energy_without_thermal_terms_by_ωB97M-V_kJ_per_mol": -40.5, "centre": "Si2", "centre's_charge": 1.85, "centre's_neighbours": [{"atoms": "Si2–O10", "group": "OH(Si), which leaves", "length_ang": 2.214, "bond_order": 0.22, "charge": -0.86, "hydrogen_bonds_accepted": 0}, {"atoms": "Si2–O1", "group": "OH", "length_ang": 1.671, "bond_order": 0.69, "charge": -0.85, "hydrogen_bonds_accepted": 1, "angle_from_the_leaving_atom": 83}, {"atoms": "Si2–O3", "group": "OH", "length_ang": 1.647, "bond_order": 0.76, "charge": -0.89, "hydrogen_bonds_accepted": 0, "angle_from_the_leaving_atom": 80}, {"atoms": "Si2–C4", "group": "CH₂(C)", "length_ang": 1.865, "bond_order": 0.77, "charge": -0.73, "angle_from_the_leaving_atom": 83}, {"atoms": "Si2–F12", "group": "F", "length_ang": 1.671, "bond_order": 0.55, "charge": -0.6, "hydrogen_bonds_accepted": 1, "angle_from_the_leaving_atom": 175}]}, {"point": "the products' complex", "molecules": "SiC₃H₆O₂F₄ + SiH₄O + H₃O⁺ + 3 H₂O", "free_energy_at_25_C_kJ_per_mol": {"ωB97M-V": 17.4, "PBE0-D3(BJ)": 20.0, "r²SCAN-D4": 17.8, "LC-ωPBE-D3(BJ)": 26.2, "ωB97M-V in C-PCM": 21.7}, "energy_without_thermal_terms_by_ωB97M-V_kJ_per_mol": -58.0, "centre": "Si2", "centre's_charge": 1.9, "centre's_neighbours": [{"atoms": "Si2–O10", "group": "OH(Si), which leaves", "length_ang": 3.719, "bond_order": 0, "charge": -0.89, "hydrogen_bonds_accepted": 1}, {"atoms": "Si2–O1", "group": "OH", "length_ang": 1.641, "bond_order": 0.74, "charge": -0.88, "hydrogen_bonds_accepted": 1}, {"atoms": "Si2–O3", "group": "OH", "length_ang": 1.622, "bond_order": 0.8, "charge": -0.92, "hydrogen_bonds_accepted": 0}, {"atoms": "Si2–C4", "group": "CH₂(C)", "length_ang": 1.856, "bond_order": 0.77, "charge": -0.76}, {"atoms": "Si2–F12", "group": "F", "length_ang": 1.62, "bond_order": 0.62, "charge": -0.59, "hydrogen_bonds_accepted": 0}]}], "barrier": {"at_25_C_kJ_per_mol": {"ωB97M-V": 70.4, "PBE0-D3(BJ)": 75.3, "r²SCAN-D4": 67.7, "LC-ωPBE-D3(BJ)": 76.1, "ωB97M-V in C-PCM": 79.1}, "range_over_the_methods_kJ_per_mol": 11.4, "that_range_as_percent_of_ωB97M-V's_barrier": 16, "by_ωB97M-V_it_runs": "from the separate reactants to saddle 1", "its_parts_by_ωB97M-V_kJ_per_mol": {"energy_in_a_vacuum": -29.9, "the_continuum": 18.8, "zero_point_energy": 17.3, "thermal_enthalpy": -4.1, "minus_T_times_entropy": 68.4}, "the_same_rise_by_the_structures'_B3LYP-D4_kJ_per_mol": 78.4}, "rates": [{"celsius": 25, "barrier_by_ωB97M-V_kJ_per_mol": 70.4, "log10_of_the_rate_per_second_with_1_mol_per_L_of_etchant_with_its_parts_together": {"ωB97M-V": 0.5, "PBE0-D3(BJ)": -0.4, "r²SCAN-D4": 0.9, "LC-ωPBE-D3(BJ)": -0.5, "ωB97M-V in C-PCM": -1.1}}, {"celsius": 80, "barrier_by_ωB97M-V_kJ_per_mol": 83.0, "log10_of_the_rate_per_second_with_1_mol_per_L_of_etchant_with_its_parts_together": {"ωB97M-V": 0.6, "PBE0-D3(BJ)": -0.1, "r²SCAN-D4": 1.0, "LC-ωPBE-D3(BJ)": -0.3, "ωB97M-V in C-PCM": -0.7}}], "another_path": {"mechanism": "associative: the centre takes a new group, and the bond breaks afterwards", "points": ["the reactants' complex", {"point": "saddle 5", "what": "Between the two ends of its descents, Si2–F12 forms, H26 moves from F12 to O16 and H33 moves from O13 to O15.", "unstable_mode_per_cm": "203i", "that_mode_mostly_changes": ["Si2–F12", "F12–H26", "O16–H26"], "free_energy_at_25_C_kJ_per_mol": {"ωB97M-V": 71.3, "PBE0-D3(BJ)": 75.1, "r²SCAN-D4": 66.7, "LC-ωPBE-D3(BJ)": 76.3, "ωB97M-V in C-PCM": 89.0}, "energy_without_thermal_terms_by_ωB97M-V_kJ_per_mol": -7.0, "centre": "Si2", "centre's_charge": 1.81, "centre's_neighbours": [{"atoms": "Si2–O10", "group": "O(Si), which leaves", "length_ang": 1.721, "bond_order": 0.58, "charge": -1.0, "hydrogen_bonds_accepted": 1}, {"atoms": "Si2–O1", "group": "OH", "length_ang": 1.677, "bond_order": 0.7, "charge": -0.87, "hydrogen_bonds_accepted": 1, "angle_from_the_leaving_atom": 96}, {"atoms": "Si2–O3", "group": "OH", "length_ang": 1.652, "bond_order": 0.76, "charge": -0.89, "hydrogen_bonds_accepted": 0, "angle_from_the_leaving_atom": 96}, {"atoms": "Si2–C4", "group": "CH₂(C)", "length_ang": 1.872, "bond_order": 0.76, "charge": -0.73, "angle_from_the_leaving_atom": 102}, {"atoms": "Si2–F12", "group": "F", "length_ang": 2.137, "bond_order": 0.23, "charge": -0.59, "hydrogen_bonds_accepted": 1, "angle_from_the_leaving_atom": 175}], "other_changing_bonds": [{"atoms": "F12–H26", "length_ang": 1.233, "bond_order": 0.33}, {"atoms": "O13–H33", "length_ang": 1.313, "bond_order": 0.33}, {"atoms": "O15–H33", "length_ang": 1.127, "bond_order": 0.5}, {"atoms": "O16–H26", "length_ang": 1.13, "bond_order": 0.5}], "other_imaginary_modes_counted_as_real_per_cm": ["25i"]}, {"point": "intermediate 4", "what": "an adduct", "molecules": "Si₂C₃H₉O₃F₄⁻ + 2 H₃O⁺ + 2 H₂O", "free_energy_at_25_C_kJ_per_mol": {"ωB97M-V": 63.3, "PBE0-D3(BJ)": 67.9, "r²SCAN-D4": 61.4, "LC-ωPBE-D3(BJ)": 67.8, "ωB97M-V in C-PCM": 77.4}, "energy_without_thermal_terms_by_ωB97M-V_kJ_per_mol": -20.7, "centre": "Si2", "centre's_charge": 1.82, "centre's_neighbours": [{"atoms": "Si2–O10", "group": "O(Si), which leaves", "length_ang": 1.801, "bond_order": 0.48, "charge": -0.98, "hydrogen_bonds_accepted": 1}, {"atoms": "Si2–O1", "group": "OH", "length_ang": 1.734, "bond_order": 0.6, "charge": -0.8, "hydrogen_bonds_accepted": 2, "angle_from_the_leaving_atom": 87}, {"atoms": "Si2–O3", "group": "OH", "length_ang": 1.678, "bond_order": 0.72, "charge": -0.89, "hydrogen_bonds_accepted": 0, "angle_from_the_leaving_atom": 88}, {"atoms": "Si2–C4", "group": "CH₂(C)", "length_ang": 1.882, "bond_order": 0.74, "charge": -0.73, "angle_from_the_leaving_atom": 92}, {"atoms": "Si2–F12", "group": "F", "length_ang": 1.738, "bond_order": 0.48, "charge": -0.66, "hydrogen_bonds_accepted": 0, "angle_from_the_leaving_atom": 173}]}, {"point": "saddle 6", "what": "Between the two ends of its descents, H27 moves from O13 to O10.", "unstable_mode_per_cm": "562i", "that_mode_mostly_changes": ["O10–H27", "O13–H27"], "free_energy_at_25_C_kJ_per_mol": {"ωB97M-V": 57.1, "PBE0-D3(BJ)": 61.6, "r²SCAN-D4": 54.8, "LC-ωPBE-D3(BJ)": 60.8, "ωB97M-V in C-PCM": 67.4}, "energy_without_thermal_terms_by_ωB97M-V_kJ_per_mol": -20.7, "note": "By ωB97M-V, with the thermal terms, it lies under a neighbouring minimum, and so is no barrier from that side.", "centre": "Si2", "centre's_charge": 1.83, "centre's_neighbours": [{"atoms": "Si2–O10", "group": "OH(Si), which leaves", "length_ang": 1.863, "bond_order": 0.42, "charge": -0.91, "hydrogen_bonds_accepted": 0}, {"atoms": "Si2–O1", "group": "OH", "length_ang": 1.719, "bond_order": 0.61, "charge": -0.81, "hydrogen_bonds_accepted": 2, "angle_from_the_leaving_atom": 86}, {"atoms": "Si2–O3", "group": "OH", "length_ang": 1.671, "bond_order": 0.73, "charge": -0.89, "hydrogen_bonds_accepted": 0, "angle_from_the_leaving_atom": 85}, {"atoms": "Si2–C4", "group": "CH₂(C)", "length_ang": 1.877, "bond_order": 0.74, "charge": -0.73, "angle_from_the_leaving_atom": 91}, {"atoms": "Si2–F12", "group": "F", "length_ang": 1.718, "bond_order": 0.5, "charge": -0.65, "hydrogen_bonds_accepted": 0, "angle_from_the_leaving_atom": 173}], "other_changing_bonds": [{"atoms": "O10–H27", "length_ang": 1.208, "bond_order": 0.41}, {"atoms": "O13–H27", "length_ang": 1.212, "bond_order": 0.42}]}, "intermediate 3", "saddle 4", "the products' complex"], "barrier_at_25_C_kJ_per_mol": {"ωB97M-V": 71.3, "PBE0-D3(BJ)": 75.1, "r²SCAN-D4": 66.7, "LC-ωPBE-D3(BJ)": 76.3, "ωB97M-V in C-PCM": 89.0}}, "net_reaction": {"about": "That bond's reaction with the neutral reagent, between separate molecules in the continuum with no explicit water, each at 1 mol/L but for water, which is pure. Against eight measured equilibria, ωB97M-V's net reactions are 28 kJ/mol (109%) too favourable for the four in which HF replaces a borate's OH, and 6 (47%) off on average for the rest. Against the NBS tables (Wagman et al., J. Phys. Chem. Ref. Data 11, Suppl. 2, 1982), ωB97M-V in SMD hydrates a lone HF 14 kJ/mol (43%) too weakly, and a water 4 kJ/mol (16%) too strongly, which by itself makes the side with HF too high.", "smiles": "F + O[Si](O)(CCC(F)(F)F)O[SiH3] >> O[SiH3] + O[Si](O)(F)CCC(F)(F)F", "free_energy_at_25_C_kJ_per_mol": {"ωB97M-V": -30.4, "PBE0-D3(BJ)": -28.3, "r²SCAN-D4": -33.3, "LC-ωPBE-D3(BJ)": -27.0, "CCSD(T)": -28.4, "ωB97M-V in C-PCM": -27.0}, "energy_without_thermal_terms_by_ωB97M-V_kJ_per_mol": -25.6}, "other_saddles_or_held_points": {"about": "These are the structures' own B3LYP-D4 energies, with no thermal terms, above the reactants' complex. None is on the paths above.", "list": [{"between": ["intermediate 3", "intermediate 1"], "is_a_saddle": true, "energy_kJ_per_mol": 52.4, "changing_bonds_ang": ["O–H 1.21", "O–H 1.40", "O–H 1.08", "O–H 1.20"]}, {"between": ["the reactants' complex", "intermediate 3"], "is_a_saddle": true, "energy_kJ_per_mol": 65.1, "changing_bonds_ang": ["Si–F 2.21", "F–H 1.22", "O–H 1.55", "O–H 1.02", "O–H 1.14", "O–H 1.03"]}]}, "starts_in_the_search": 7427, "series": ["Si(OH)₂R–OSiH₃, in which what changes is the group R on the centre", "Si(CH₂CH₂CF₃)(OH)₂–OSiH₃ with each etchant"], "structures_ang": {"the separate cluster": ["O -0.792 2.038 1.823", "Si 0.212 1.144 0.870", "O 1.757 1.158 1.431", "C -0.317 -0.629 0.783", "C 0.558 -1.507 -0.119", "C 0.096 -2.942 -0.183", "F 0.895 -3.696 -0.977", "F 0.086 -3.548 1.030", "F -1.160 -3.069 -0.678", "O 0.158 1.873 -0.585", "Si -0.651 2.326 -1.943", "H -0.888 1.791 2.756", "H 2.221 2.004 1.524", "H -0.327 -1.026 1.813", "H -1.362 -0.640 0.431", "H 0.568 -1.137 -1.156", "H 1.601 -1.532 0.231", "H -1.427 1.180 -2.474", "H -1.574 3.444 -1.630", "H 0.345 2.767 -2.946"], "the reactants' complex": ["O -0.255 1.895 -0.810", "Si 0.482 0.819 0.221", "O -0.221 -0.622 -0.121", "C 0.233 1.393 1.968", "C 1.158 0.855 3.070", "C 1.117 -0.640 3.267", "F -0.135 -1.116 3.465", "F 1.849 -1.024 4.338", "F 1.614 -1.326 2.204", "O 2.050 0.697 -0.172", "Si 3.465 -0.134 -0.306", "F -0.122 -0.645 -4.039", "O -3.587 -0.120 -1.981", "O -1.602 1.122 -2.900", "O -2.798 -1.018 0.494", "O 0.408 -2.094 -2.242", "H -0.046 2.842 -0.766", "H -1.165 -0.787 0.145", "H 0.352 2.489 1.952", "H -0.824 1.217 2.232", "H 0.889 1.297 4.041", "H 2.209 1.113 2.874", "H 4.226 -0.028 0.960", "H 4.246 0.467 -1.411", "H 3.184 -1.558 -0.608", "H 0.150 -1.312 -3.242", "H -4.373 0.443 -1.897", "H -1.027 0.452 -3.382", "H -1.070 1.461 -2.109", "H -2.439 0.617 -2.520", "H -3.382 -0.437 -1.067", "H -3.039 -1.935 0.705", "H -3.106 -0.493 1.251", "H 0.204 -1.582 -1.408", "H 1.355 -2.308 -2.206"], "saddle 1": ["O 1.048 0.696 2.235", "Si -0.323 0.366 1.229", "O -0.491 -1.222 1.724", "C 0.493 0.730 -0.412", "C -0.180 1.848 -1.215", "C 0.467 2.084 -2.555", "F 0.448 0.985 -3.350", "F 1.768 2.457 -2.461", "F -0.159 3.066 -3.251", "O -1.369 1.449 1.865", "Si -2.946 1.918 1.727", "F -2.028 -0.199 0.018", "O -1.649 -1.679 -1.814", "O 3.099 -0.641 1.789", "O 0.631 -2.814 -1.642", "O 1.709 -2.624 0.934", "H 0.886 0.698 3.192", "H -1.278 -1.659 1.363", "H 0.502 -0.200 -0.998", "H 1.543 0.994 -0.217", "H -0.147 2.810 -0.680", "H -1.235 1.618 -1.417", "H -3.241 2.439 0.373", "H -3.871 0.812 2.064", "H -3.135 3.013 2.709", "H -1.821 -0.991 -0.988", "H 2.259 -0.006 1.992", "H -1.659 -1.168 -2.643", "H -0.712 -2.110 -1.729", "H 3.637 -0.231 1.087", "H 2.689 -1.505 1.414", "H 1.061 -2.755 -0.756", "H 1.259 -2.408 -2.259", "H 1.879 -3.487 1.344", "H 0.865 -2.285 1.330"], "intermediate 1": ["O 1.136 0.102 0.400", "Si -0.655 0.842 0.745", "O -0.806 0.903 -0.938", "C -1.098 -0.736 1.650", "C -1.988 -1.649 0.796", "C -2.367 -2.931 1.494", "F -3.058 -2.723 2.642", "F -3.151 -3.718 0.716", "F -1.291 -3.684 1.832", "O 0.160 2.067 1.491", "Si -0.234 3.525 2.150", "F -2.189 1.565 0.955", "O 2.334 0.499 -3.392", "O 2.779 1.729 -0.978", "O 1.163 -2.359 -0.816", "O 0.236 -0.702 -2.644", "H 1.761 0.692 -0.102", "H -0.209 -0.047 -1.992", "H -1.638 -0.445 2.565", "H -0.193 -1.276 1.962", "H -2.931 -1.154 0.519", "H -1.489 -1.947 -0.138", "H -1.158 3.358 3.298", "H -0.860 4.412 1.140", "H 1.027 4.141 2.625", "H 1.083 -0.215 -3.007", "H 0.575 -3.029 -0.430", "H 2.569 1.028 -2.590", "H 2.477 2.651 -0.920", "H 2.194 1.143 -4.104", "H 3.695 1.742 -0.655", "H 1.192 -0.802 0.004", "H 2.011 -2.806 -0.973", "H -1.646 1.279 -1.244", "H 0.567 -1.452 -2.063"], "saddle 2": ["O 1.338 -0.412 -0.956", "Si 0.107 -1.603 -0.619", "O 0.539 -3.185 -0.334", "C -1.652 -0.966 -0.495", "C -1.739 0.519 -0.880", "C -3.096 1.126 -0.634", "F -3.451 1.101 0.678", "F -4.092 0.499 -1.303", "F -3.143 2.428 -1.010", "O 0.472 -1.280 1.151", "Si 1.548 -2.124 2.118", "F 0.035 -1.848 -2.310", "O -0.647 0.496 2.351", "O 1.944 0.527 -3.266", "O 0.292 2.763 1.415", "O 2.419 1.154 0.702", "H 1.781 0.212 -0.251", "H 0.599 -3.741 -1.124", "H -2.282 -1.560 -1.174", "H -2.035 -1.117 0.524", "H -1.515 0.670 -1.947", "H -1.030 1.134 -0.309", "H 1.778 -1.261 3.301", "H 0.977 -3.413 2.565", "H 2.824 -2.341 1.403", "H -1.609 0.448 2.223", "H -0.129 -0.351 1.735", "H 0.399 3.489 2.052", "H -0.347 1.393 2.005", "H 1.165 0.851 -3.747", "H 2.346 -0.131 -3.858", "H -0.204 3.138 0.669", "H 1.738 1.820 0.957", "H 1.542 -0.091 -1.903", "H 3.128 1.656 0.270"], "intermediate 2": ["O 1.291 -0.373 -0.995", "Si 0.072 -1.570 -0.742", "O 0.540 -3.134 -0.464", "C -1.670 -0.941 -0.491", "C -1.778 0.557 -0.813", "C -3.137 1.137 -0.514", "F -3.466 1.055 0.801", "F -4.139 0.525 -1.190", "F -3.205 2.452 -0.837", "O 0.485 -1.330 1.123", "Si 1.580 -2.242 2.040", "F -0.043 -1.755 -2.417", "O -0.651 0.484 2.441", "O 1.876 0.671 -3.248", "O 0.385 2.789 1.416", "O 2.387 1.068 0.717", "H 1.753 0.220 -0.252", "H 0.633 -3.690 -1.253", "H -2.330 -1.512 -1.161", "H -2.001 -1.133 0.539", "H -1.579 0.755 -1.877", "H -1.063 1.154 -0.230", "H 1.816 -1.437 3.258", "H 0.990 -3.546 2.402", "H 2.828 -2.405 1.271", "H -1.611 0.459 2.301", "H -0.006 -0.560 1.638", "H 0.562 3.542 2.004", "H -0.356 1.365 2.104", "H 2.469 0.116 -3.781", "H 1.097 0.816 -3.810", "H -0.094 3.160 0.657", "H 1.733 1.765 0.974", "H 1.497 -0.004 -1.931", "H 3.136 1.541 0.322"], "saddle 3": ["O 1.250 0.331 -1.234", "Si 0.187 -0.977 -1.072", "O 0.803 -2.487 -0.751", "C -1.624 -0.585 -0.812", "C -2.356 -1.581 0.095", "C -3.797 -1.215 0.344", "F -4.540 -1.177 -0.790", "F -3.940 0.001 0.928", "F -4.408 -2.104 1.167", "O 0.489 -0.732 0.864", "Si 1.448 -1.697 1.865", "F 0.125 -1.204 -2.745", "O -0.624 1.220 2.057", "O 1.990 1.349 -3.538", "O 1.070 3.326 1.501", "O 2.590 1.469 0.413", "H 1.927 0.910 -0.378", "H 0.973 -3.042 -1.526", "H -1.685 0.427 -0.380", "H -2.113 -0.542 -1.796", "H -1.884 -1.651 1.085", "H -2.364 -2.593 -0.338", "H 2.790 -1.859 1.273", "H 1.541 -0.942 3.135", "H 0.800 -3.001 2.107", "H -1.524 1.385 1.735", "H 0.027 0.073 1.314", "H 1.445 3.796 2.265", "H -0.116 2.045 1.873", "H 1.255 1.519 -4.149", "H 2.589 0.766 -4.033", "H 0.771 4.021 0.891", "H 3.356 1.868 -0.036", "H 1.488 0.661 -2.155", "H 2.059 2.221 0.819"], "intermediate 3": ["O -1.651 -1.058 -0.600", "Si -0.938 -0.764 0.892", "O -1.885 -0.917 2.238", "C 0.633 0.247 0.978", "C 1.950 -0.507 0.773", "C 3.155 0.397 0.808", "F 4.307 -0.282 0.589", "F 3.310 1.037 1.991", "F 3.108 1.372 -0.141", "O -1.921 1.071 0.789", "Si -2.941 1.768 1.934", "F -0.262 -2.309 0.943", "O 1.026 0.852 -2.546", "O 0.029 -1.489 -2.536", "O -1.059 2.350 -1.352", "O 1.313 -3.286 -1.212", "H -2.314 -0.414 -0.891", "H -1.818 -1.754 2.719", "H 0.624 0.739 1.965", "H 0.556 1.057 0.241", "H 1.978 -1.010 -0.203", "H 2.111 -1.273 1.545", "H -4.179 0.974 2.053", "H -3.250 3.121 1.416", "H -2.243 1.868 3.232", "H 0.831 -3.160 -0.370", "H 0.322 1.399 -2.124", "H -1.635 1.624 -0.002", "H 1.795 0.935 -1.960", "H -0.710 -1.356 -1.854", "H 0.519 -0.575 -2.559", "H -0.729 3.239 -1.142", "H -1.763 2.493 -2.006", "H 1.101 -4.189 -1.498", "H 0.628 -2.202 -2.108"], "saddle 4": ["O -1.673 -1.093 -0.579", "Si -0.917 -0.852 0.892", "O -1.859 -0.957 2.238", "C 0.615 0.211 0.952", "C 1.954 -0.529 0.863", "C 3.137 0.405 0.858", "F 4.311 -0.265 0.786", "F 3.207 1.184 1.963", "F 3.126 1.260 -0.202", "O -1.953 1.102 0.777", "Si -2.908 1.814 1.955", "F -0.243 -2.381 0.921", "O 0.997 0.849 -2.571", "O -0.021 -1.479 -2.568", "O -1.031 2.389 -1.367", "O 1.340 -3.267 -1.317", "H -2.329 -0.424 -0.828", "H -1.828 -1.793 2.727", "H 0.560 0.788 1.889", "H 0.543 0.945 0.139", "H 2.032 -1.119 -0.061", "H 2.102 -1.216 1.708", "H -4.146 1.028 2.133", "H -3.236 3.175 1.469", "H -2.161 1.902 3.228", "H 0.884 -3.197 -0.457", "H 0.305 1.414 -2.153", "H -1.643 1.654 0.003", "H 1.763 0.907 -1.977", "H -0.748 -1.364 -1.876", "H 0.465 -0.560 -2.589", "H -0.672 3.265 -1.146", "H -1.734 2.565 -2.014", "H 1.166 -4.170 -1.630", "H 0.597 -2.190 -2.163"], "the products' complex": ["O 0.507 -1.362 0.705", "Si 1.200 -0.454 1.883", "O 2.744 -0.152 1.488", "C 0.213 1.036 2.385", "C 0.370 2.330 1.572", "C -0.126 2.254 0.151", "F -1.429 1.898 0.063", "F -0.011 3.445 -0.484", "F 0.563 1.357 -0.598", "O -2.082 -1.426 0.431", "Si -3.272 -1.447 1.587", "F 1.293 -1.379 3.209", "O 1.540 -1.493 -1.662", "O -0.125 -0.418 -3.328", "O -2.580 -0.519 -1.987", "O 3.537 0.085 -1.139", "H -3.167 -1.101 -2.494", "H 3.037 -0.015 0.556", "H -0.850 0.753 2.456", "H 0.525 1.262 3.418", "H -0.192 3.148 2.048", "H 1.423 2.644 1.518", "H -2.595 -1.775 2.862", "H -4.295 -2.476 1.275", "H -3.934 -0.122 1.685", "H -0.497 -1.403 0.626", "H 1.096 -1.485 -0.744", "H 0.897 -1.064 -2.329", "H 2.350 -0.889 -1.575", "H 0.111 0.501 -3.540", "H -0.146 -0.880 -4.182", "H -2.292 -1.099 -0.498", "H -1.742 -0.486 -2.501", "H 4.433 -0.241 -1.326", "H 3.493 0.972 -1.533"], "saddle 5": ["O -1.404 -1.369 -0.859", "Si -0.975 -0.893 0.691", "O -1.785 -1.552 1.971", "C 0.787 -0.302 0.912", "C 0.966 1.172 1.288", "C 2.411 1.598 1.313", "F 3.010 1.476 0.094", "F 3.171 0.881 2.174", "F 2.553 2.898 1.669", "O -1.848 0.589 0.675", "Si -2.869 1.307 1.766", "F -0.033 -2.812 0.656", "O 0.901 1.282 -2.329", "O 0.648 -1.396 -2.605", "O -1.286 1.974 -1.502", "O 1.677 -3.118 -0.943", "H -2.125 -0.843 -1.239", "H -1.494 -2.439 2.231", "H 1.315 -0.516 -0.030", "H 1.258 -0.939 1.675", "H 0.557 1.390 2.285", "H 0.470 1.846 0.577", "H -4.153 0.573 1.856", "H -3.119 2.679 1.262", "H -2.241 1.377 3.106", "H 0.864 -3.013 -0.166", "H 0.885 0.296 -2.472", "H -1.268 2.924 -1.288", "H 1.594 1.445 -1.667", "H 0.445 -1.694 -3.506", "H -0.206 -1.430 -2.097", "H -1.518 1.478 -0.653", "H -0.264 1.662 -1.857", "H 1.678 -4.028 -1.289", "H 1.398 -2.504 -1.700"], "intermediate 4": ["O 0.252 1.067 -1.265", "Si -1.044 1.054 -0.114", "O -1.432 2.425 0.772", "C -1.911 -0.595 0.152", "C -2.937 -1.045 -0.888", "C -3.534 -2.397 -0.589", "F -4.410 -2.792 -1.547", "F -4.220 -2.425 0.582", "F -2.604 -3.382 -0.501", "O 0.190 0.664 1.138", "Si 0.615 1.518 2.487", "F -2.086 1.579 -1.402", "O 1.618 -1.370 0.698", "O 3.888 -0.005 0.587", "O 0.980 -1.682 -1.766", "O 2.597 1.746 -0.859", "H 1.578 1.438 -0.994", "H -2.097 2.995 0.360", "H -2.379 -0.533 1.150", "H -1.123 -1.358 0.248", "H -2.487 -1.123 -1.889", "H -3.780 -0.344 -0.963", "H 1.712 0.743 3.125", "H -0.500 1.632 3.457", "H 1.134 2.869 2.163", "H 1.422 -1.612 -0.280", "H 0.994 -0.551 0.905", "H 1.722 -1.820 -2.377", "H 2.544 -0.988 0.705", "H 4.667 -0.382 0.144", "H 4.205 0.328 1.444", "H 0.732 -0.739 -1.864", "H 3.107 1.086 -0.280", "H -0.020 1.394 -2.138", "H 2.605 2.608 -0.403"], "saddle 6": ["O 0.334 1.060 -1.226", "Si -0.970 1.169 -0.112", "O -1.209 2.542 0.809", "C -1.934 -0.417 0.173", "C -2.821 -0.888 -0.981", "C -3.458 -2.231 -0.730", "F -4.239 -2.625 -1.767", "F -4.253 -2.244 0.369", "F -2.548 -3.221 -0.547", "O 0.271 0.691 1.192", "Si 0.663 1.533 2.582", "F -1.975 1.772 -1.369", "O 1.483 -1.375 0.850", "O 0.798 -1.771 -1.684", "O 3.939 -0.241 0.510", "O 2.696 1.685 -0.668", "H 3.152 1.921 -1.496", "H -1.837 3.180 0.443", "H -2.541 -0.258 1.081", "H -1.214 -1.206 0.432", "H -2.247 -0.995 -1.914", "H -3.642 -0.186 -1.180", "H 1.690 0.693 3.248", "H -0.503 1.669 3.481", "H 1.251 2.855 2.281", "H 1.238 -1.676 -0.075", "H 0.864 -0.347 1.024", "H 4.418 0.042 1.307", "H 2.432 -1.098 0.790", "H 0.600 -0.816 -1.754", "H -0.059 -2.211 -1.796", "H 4.592 -0.706 -0.040", "H 3.212 0.919 -0.225", "H 0.109 1.386 -2.113", "H 1.711 1.392 -0.899"]}, "run_times": ["search by a learned potential (OrbMol-v2) plus a model of solvation (35 atoms): 1,335 s on 32 vCPUs (AMD EPYC).", "convergence of saddles, with the descents to their ends, by B3LYP-D4 in C-PCM water, in PySCF, 9 runs (35 atoms): 451 to 1,871 s each on 16 vCPUs (AMD EPYC, Intel Xeon).", "relaxation of the lowest candidates by B3LYP-D4 in C-PCM water, in PySCF, 6 runs (35 atoms): 632 to 1,659 s each on 16 vCPUs (AMD EPYC, Intel Xeon).", "vibrations by B3LYP-D4 in C-PCM water, in PySCF, 13 runs (35 atoms): 1,078 to 1,581 s each on 32 vCPUs (AMD EPYC).", "def2-TZVPD single points in PySCF, in four functionals in SMD water, and in ωB97M-V also in C-PCM and a vacuum, 13 runs (35 atoms): 959 to 1,644 s each on 8 vCPUs (AMD EPYC, Intel Xeon).", "search by a learned potential (OrbMol-v2) plus a model of solvation, 3 runs (15 to 20 atoms): 81 to 392 s each on 16 vCPUs (AMD EPYC).", "relaxation of the lowest candidates by B3LYP-D4 in C-PCM water, in PySCF, 2 runs (16 to 20 atoms): 164 to 427 s each on 8 vCPUs (AMD EPYC, Intel Xeon).", "vibrations by B3LYP-D4 in C-PCM water, in PySCF, 2 runs (16 to 20 atoms): 151 to 453 s each on 16 vCPUs (AMD EPYC).", "relaxation of the lowest candidates by B3LYP-D4 in C-PCM water, in PySCF, 3 runs (2 to 15 atoms): 12 to 165 s each on 4 vCPUs (AMD EPYC, Intel Xeon).", "vibrations by B3LYP-D4 in C-PCM water, in PySCF, 3 runs (2 to 15 atoms): 7 to 311 s each on 4 vCPUs (AMD EPYC).", "search by a learned potential (OrbMol-v2) plus a model of solvation, 2 runs (2 to 6 atoms): 11 to 18 s each on 4 vCPUs (AMD EPYC).", "def2-TZVPD single points in PySCF, in four functionals in SMD water, and in ωB97M-V also in C-PCM and a vacuum, 5 runs (2 to 20 atoms): 11 to 508 s each on 4 vCPUs (AMD EPYC)."]}